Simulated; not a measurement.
{"formula": "GeSiS3", "space_group": "P2_1/c", "property": "point defect", "of": {"defect": "P on Si's site"}, "method": {"name": "DD-RSH-CAM supercell at one k-point, with the atoms held where r²SCAN+rVV10 left them after a search in PBEsol, and corrected for its size", "program": "VASP 6.6.1, with our DFT code for the band gap and the permittivities, and pydefect 0.10.1 for the correction", "known_error": "Seventeen donors' levels were 0.19 eV from measured ones on average, but the six deeper than 0.1 eV were 0.4 off and the worst 1.7."}, "notes": ["Charges from +1 to −1 were calculated, in a supercell of 60 atoms whose images lie 10.5 Å apart. There, at one mean-value k-point, away from Γ, VASP relaxed twelve defect structures with PBEsol, and then, with r²SCAN+rVV10, the best at each charge that the defect held. A relaxation stops, often at its first step in the second functional, once it is predicted to gain under 4 meV more in the first or 8 meV in the second, and that gain is counted. One that runs out of steps may have up to 50 meV left. The size correction (after Kumagai and Oba) uses a static permittivity of 5.9 to 14.5 by axis.", "Only the nearest neighbours are listed, so longer bonds may be left out.", "The remaining notes are on the crystal's structure and ground state.", "The gap in r²SCAN+rVV10 is typically 20 to 30% too narrow, by our tests."], "values": {"host_band_gap_eV": 3.27, "stable_charges": [1, -1], "transition_levels": [{"charges": "+1/-1", "above_valence_band_eV": 1.96, "below_conduction_band_eV": 1.31}]}, "structure": {"cell": {"a": 7.05, "b": 10.491, "c": 6.562, "beta": 107.14}, "sites": [["Ge", "4e", 0.1244, 0.0429, 0.2774], ["Si", "4e", 0.3083, 0.7245, 0.4861], ["S", "4e", 0.0492, 0.664, 0.9], ["S", "4e", 0.2169, 0.5296, 0.4398], ["S", "4e", 0.5084, 0.7355, 0.8039]], "relaxed_in": "r²SCAN+rVV10", "starting_structure": "a calculated one from the Alexandria database"}, "ground_state": {"method": "r²SCAN+rVV10", "program": "our DFT code", "energy_above_hull_meV_per_atom": 26, "magnetic_order": "none"}, "notes_on_the_results": {"notes": ["VASP then ran DD-RSH-CAM on three of the defect's structures and on the perfect cell, with the atoms held. Those are the states that were stable in r²SCAN or might become so, and the hybrid hasn't tested any other charge. The valence-band top is the perfect cell's highest level, moved by r²SCAN's step from its k-point to the true top, and the gap of 3.3 eV is DD-RSH-CAM's by our DFT code. DD-RSH-CAM's share of exact exchange falls from 100% at short range to 17% at long range, which is the inverse of the crystal's electronic permittivity, and is half way between at 0.4 Å.", "As the Fermi level rises through the gap, the defect's charge goes from +1 to −1. (+1/−1) lies 1.96 eV above the valence-band top and 1.31 eV below the conduction-band bottom. It takes more than one electron at once (negative U), and there the charge 0 lies 0.47 eV higher.", "Counting from the valence-band top, the study from r²SCAN+rVV10's energies, in HSE06's gap of 2.9 eV, has (+1/−1) at 1.60 eV. That puts (+1/−1) 1.30 eV below HSE06's conduction-band bottom.", "At a charge of +1, it has 4 S at 2.02 to 2.09 Å, where Si had 4 S at 2.10 to 2.15 Å. At a charge of −1, it has 3 S at 2.10 to 2.14 Å, where Si had 4 S at 2.10 to 2.15 Å (of which 1 S is now 3.06 Å away), and lies 0.3 Å off the site, and one S atom has moved 1.4 Å off its site."]}, "run_times": {"this_property": ["Our DFT code, r²SCAN DFPT permittivity and Born charges with their ground state (20 atoms, 32 k-points, further k-points of its own for the field's response): 4 s on one H100 GPU.", "Our DFT code, RPA@r²SCAN dielectric matrix at one q-point with its ground state (20 atoms, 2 k-points, 1,935 empty bands, 150 eV screening cutoff): 96 s on 16 vCPUs (AMD EPYC).", "Our DFT code, DD-RSH-CAM single point (20 atoms, 24 k-points): 86 s on 16 vCPUs (AMD EPYC).", "Our DFT code, DD-RSH-CAM's screened stand-in single point with band energies (20 atoms, 24 k-points, bands at 2 k-points): 3.8 min on 16 vCPUs (AMD EPYC).", "Our DFT code, r²SCAN single point, 2 runs (20 atoms): 10 s (24 k-points) and 17 s (90 k-points) on 4 vCPUs (Intel Xeon 6975P-C).", "Our DFT code, r²SCAN single point with band energies, 3 runs (20 atoms, 24 k-points): from 11 s (bands at 17 k-points) to 36 s (bands at 78 k-points) on 4 vCPUs, summing to 65 s.", "Our DFT code, r²SCAN single point with band energies (20 atoms, 48 k-points, bands at 4 k-points): 3 s on one H100 GPU.", "Our DFT code, HSE06 single point with band energies (20 atoms, 24 k-points, bands at 2 k-points): 3.9 min on 16 vCPUs (AMD EPYC).", "Our DFT code, r²SCAN DFPT Γ-point phonons, permittivity and Born charges with their ground state (20 atoms, 32 k-points, further k-points of its own for the field's response): 2.5 min on 4 vCPUs (AMD EPYC 9R45).", "pydefect, finite-size charge corrections, 13 runs: 2 to 3 s each on 4 vCPUs (AMD EPYC), summing to 28 s.", "Its runs, timed or not, include those on the perfect crystal, and the semilocal search for the defect's structures."]}}